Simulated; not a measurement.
{"formula": "Rb3Be2F8", "space_group": "R-3m", "property": "relaxed structure and formation energy", "method": {"name": "r²SCAN", "program": "dft", "known_error": "On oxides and halides in our tests, it missed measured formation enthalpies by 0.07 eV per atom and volumes by 1% on average. Its competing phases and elements may have used any of our builds. Put on one zero, their energies agreed within 0.13 meV per atom in nine of ten, but about one magnetic run in fifty ended in another state."}, "notes": ["A learned potential took the relaxation's first steps, and DFT finished it. No distortion of lower symmetry was looked for, except any that an order of spins or orbitals brings, so the crystal may be unstable against one.", "The hull is built from a list of measured and predicted phases of these elements, in the same method. Most of those were relaxed by a learned potential and then loosely by DFT, which in a few left the potential's cell as it was.", "The states at the Fermi level are averaged over about 0.1 eV.", "A label such as Rb1 counts that element's sites, in the structure's order.", "The formation energy is relative to bcc Rb, hcp Be and F₂ molecules.", "Our list of phases has no other structure of this formula, so none was compared.", "r²SCAN can give a metal moments that are too large, or that the real one lacks, and can choose the wrong order."], "caution": "Some of these results are doubtful; see the notes after them.", "values": {"formation_energy_eV_per_atom": -3.038, "energy_above_hull_meV_per_atom": 48, "cohesive_energy_eV_per_atom": 4.34, "band_gap_eV": 0.0, "states_at_fermi_level_per_eV_per_atom": 1.01, "unenhanced_sommerfeld_coefficient_mJ_per_K2_per_mol_of_atoms": 2.37, "density_g_per_cm3": 3.47, "volume_Å3_per_atom": 15.71, "magnetic_order": "ferromagnetic", "kind_of_order_is_decided_in_this_method": false, "net_moment_μB_per_formula_unit": 1.0, "dimensions_of_bonding": 3, "is_polar": false, "nearest_neighbours_Å": {"Be–F": 1.54, "Rb–F": 2.84}, "neighbours": {"Rb1": "12 F (6 at 2.85 and 6 at 3.32 Å)", "Rb2": "10 F (1 at 2.84, 3 at 2.92 and 6 at 2.93 Å)", "Be": "4 F (3 at 1.54 and 1 at 1.55 Å) [BeF₄ tetrahedron]", "F1": "1 Be at 1.55 Å and 4 Rb (1 at 2.84 and 3 at 3.32 Å)", "F2": "1 Be at 1.54 Å and 4 Rb (1 at 2.85, 1 at 2.92 and 2 at 2.93 Å)"}, "shortest_distances_of_other_pairs_Å": {"Rb–Be": 3.47, "Rb–Rb": 3.74, "Be–Be": 3.75}, "lowest_mixture_of_other_formulas": [{"formula": "Rb2BeF4", "space_group": "Pnma", "share_of_atoms": 0.538, "formation_energy_eV_per_atom": -3.31, "structure_is_from": "the Materials Project"}, {"formula": "RbBeF3", "space_group": "Pnma", "share_of_atoms": 0.385, "formation_energy_eV_per_atom": -3.378, "structure_is_by_analogy": true}, {"formula": "F2", "space_group": "C2/c", "share_of_atoms": 0.077, "formation_energy_eV_per_atom": -0.048, "structure_is_from": "the Materials Project"}], "energy_above_that_mixture_meV_per_atom": 48}, "structure": {"cell": {"a": 5.752, "c": 21.385}, "sites": [["Rb", "3a", 0, 0, 0], ["Rb", "6c", 0, 0, 0.2069], ["Be", "6c", 0, 0, 0.4123], ["F", "6c", 0, 0, 0.3397], ["F", "18h", 0.1473, 0.8527, 0.5653]], "relaxed_in": "r²SCAN", "before_relaxation": {"source": "a calculated one from the Alexandria database", "space_group": "R-3m", "cell": {"a": 5.881, "c": 21.829}, "sites": [["Rb", "3a", 0, 0, 0], ["Rb", "6c", 0, 0, 0.2073], ["Be", "6c", 0, 0, 0.411], ["F", "6c", 0, 0, 0.3392], ["F", "18h", 0.1457, 0.8543, 0.5668]]}}, "notes_on_the_results": {"notes": ["The relaxed crystal is itself among the listed phases, one from Alexandria.", "The magnetic order is undecided, since the lowest states are too close to rank with confidence.", "The crystal's carriers and moments are those of holes in its anions' p bands. A functional without exact exchange spreads such holes too far, and so can a hybrid on the same symmetric structure. A real crystal would probably trap them, on single anions or in bonds between two, and not be a magnetic metal."]}, "run_times": {"relaxation_and_ground_state": ["The learned potential PET-MAD, first guess at the structure, which DFT may not use (13 atoms): 14 s on 4 vCPUs (AMD EPYC).", "r²SCAN single point, 8 runs: from 6 s to 21 s (both of those: 13 atoms, 108 k-points, spin-polarised, light settings) on 4 vCPUs, summing to 81 s.", "r²SCAN single point, 10 runs (spin-polarised): from 7 s (26 atoms, 64 k-points, light settings) to 42 s (26 atoms, 392 k-points) on 16 vCPUs (AMD EPYC), summing to 2.7 min.", "r²SCAN relaxation (13 atoms, 196 k-points, spin-polarised, 6 steps): 10 s on 16 vCPUs (AMD EPYC).", "r²SCAN single point with band energies, 2 runs (13 atoms, 784 k-points, spin-polarised): 9 s (bands at 3 k-points) and 25 s (bands at 151 k-points) on 16 vCPUs.", "Together these used 62 vCPU-minutes."]}}